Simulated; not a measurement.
{"formula": "Sc3NbCo8", "space_group": "R3m", "property": "plasma frequency and Fermi velocity", "method": {"name": "r²SCAN", "program": "The DFT code and BoltzTraP2 26.3.1", "known_error": "In our tests on 28 metals, its plasma frequencies missed the measured ones by 13% in the median and were mostly too high, most of all in the magnets Fe and FeSn, at 1.7 and 2.6 times the measured."}, "notes": ["BoltzTraP2 interpolated the bands from 1030 irreducible k-points. The sums over the Fermi surface are at 300 K, without spin–orbit coupling. The plasma frequency is Drude's, unscreened. All electrons are taken to have one mean free path λ, which isn't calculated. Correlations that make electrons heavier are left out.", "These are the figures of the magnetic order that is given, and can change much with that order.", "The remaining notes are on the crystal's structure and ground state.", "r²SCAN puts the magnetic metals Cr, Fe and Co too low in energy beside many of their compounds, so one that has been made can seem unstable, most of all where that element is among its competing phases.", "r²SCAN can give a metal moments that are too large, or that the real one lacks, and can choose the wrong order."], "values": {"plasma_frequency_eV": 2.69, "rms_fermi_velocity_1e5_m_per_s": 1.97, "resistivity_times_mean_free_path_1e-16_ohm_m2": 15.3, "lowest_plasma_frequency_eV": 2.44, "highest_plasma_frequency_eV": 2.81, "resistivity_times_mean_free_path_along_best_axis_1e-16_ohm_m2": 14.3, "resistivity_times_mean_free_path_along_worst_axis_1e-16_ohm_m2": 17.7, "spin_polarisation_of_current_percent": 10}, "structure": {"cell": {"a": 4.844, "c": 23.751}, "sites": [["Sc", "3a", 0, 0, 0], ["Sc", "3a", 0, 0, 0.1253], ["Sc", "3a", 0, 0, 0.4995], ["Nb", "3a", 0, 0, 0.6236], ["Co", "3a", 0, 0, 0.3126], ["Co", "3a", 0, 0, 0.812], ["Co", "9b", 0.1655, 0.8345, 0.8969], ["Co", "9b", 0.1675, 0.8325, 0.3943]], "relaxed_in": "r²SCAN", "starting_structure": "a calculated one from the Alexandria database"}, "ground_state": {"method": "r²SCAN", "program": "dft", "energy_above_hull_meV_per_atom": 30, "magnetic_order": "ferrimagnetic"}, "notes_on_the_results": {"notes": ["The plasma frequency is 2.81 eV in the ab plane and 2.44 along c, with a root mean square of 2.69.", "The resistivity times λ is 14.3 × 10⁻¹⁶ Ω m² in the ab plane and 17.7 along c, with a harmonic mean of 15.3.", "The mean plasma frequency is 1.99 eV for the majority spin and 1.81 eV for the minority spin, which add in squares. In these sums the two spins have 0.34 and 0.62 states per eV and atom, with root-mean-square velocities of 2.46 and 1.65 × 10⁵ m/s. With one relaxation time, the current's spin polarisation is 10%, in favour of the majority spin."]}, "run_times": {"this_property": ["r²SCAN single point with band energies, 9 runs (12 atoms, 784 k-points, spin-polarised): from 34 s (bands at 58 k-points) to 91 s (bands at 396 k-points) on 16 vCPUs (AMD EPYC), summing to 9.7 min.", "BoltzTraP2, band interpolation and Boltzmann transport, 4 runs (12 atoms): from 6 s (19 bands, 58 irreducible k-points) to 15 s (20 bands, 1,030 irreducible k-points) on 4 vCPUs (AMD EPYC), summing to 36 s.", "Together these used 2.6 vCPU-hours."]}}